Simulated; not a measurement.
{"material": "amorphous As₇Se₉₃", "nominal_atomic_percent": {"As": 7.0, "Se": 93.0}, "how_its_cells_were_made": "A learned potential (a NEP) cooled 6 melts of about 101 atoms (starting temperature 1200 K) at 0.7 K/ps, under 0.3 GPa, and another, PET-MAD, annealed them. VASP, in r²SCAN+rVV10 without spin, then relaxed each glass's atoms and volume at 0 K. The melts were cooled under a load, which was chosen to bring six trial glasses near their measured densities. So fast a quench leaves more disorder than a real glass has, and the composition may really crystallise or unmix.", "cell": "Number 1 of 6. One cell's values scatter about the glass's.", "atoms_in_the_cell": {"As": 8, "Se": 96}, "structure": {"method": "A learned potential's quench, last relaxed in r²SCAN+rVV10 by our DFT code.", "cubic_cell_side_angstrom": 14.815, "positions_angstrom": {"As": [[11.52, 0.97, 6.78], [10.94, 4.24, 7.48], [13.49, 2.7, 9.51], [12.92, 4.81, 1.27], [14.1, 2.67, 3.56], [1.48, 5.33, 9.49], [13.62, 8.71, 11.49], [9.69, 11.37, 3.48]], "Se": [[6.18, 9.6, 9.6], [2.14, 1.73, 8.77], [5.1, 5.05, 13.86], [3.88, 12.42, 10.15], [4.55, 12.29, 1.1], [7.76, 14.61, 12.53], [0.82, 11.51, 1.81], [6.74, 6.74, 5.52], [10.79, 3.66, 1.47], [1.34, 8.83, 7.82], [9.66, 5.65, 0.95], [6.99, 10.09, 7.42], [3.2, 3.85, 8.53], [3.89, 13.18, 3.07], [0.02, 4.88, 12.87], [3.7, 11.24, 4.5], [1.29, 13.44, 6.12], [13.79, 8.39, 7.87], [4.25, 14.74, 13.63], [8.26, 0.43, 8.13], [8.57, 4.25, 7.92], [12.98, 8.14, 2.09], [12.67, 5.26, 13.69], [10.83, 6.4, 6.44], [1.2, 1.37, 4.09], [9.16, 4.73, 11.84], [9.85, 10.29, 1.35], [3.25, 4.58, 0.4], [9.81, 9.62, 5.14], [10.46, 12.42, 7.5], [0.01, 12.2, 7.63], [2.49, 0.87, 0.05], [12.84, 1.73, 13.26], [6.32, 4.15, 2.67], [13.42, 8.27, 4.46], [13.29, 9.99, 9.49], [10.35, 7.52, 9.74], [2.16, 6.65, 7.54], [11.47, 11.0, 12.79], [9.27, 8.28, 11.72], [7.82, 11.09, 12.8], [7.7, 7.67, 3.48], [14.16, 4.8, 8.5], [12.79, 13.34, 0.33], [2.23, 12.1, 14.76], [1.32, 5.89, 3.36], [7.44, 2.87, 1.08], [0.33, 13.59, 9.51], [5.43, 8.4, 13.89], [1.15, 8.09, 11.24], [12.21, 10.22, 1.43], [10.87, 12.62, 11.21], [14.47, 2.97, 1.19], [5.93, 0.2, 8.15], [13.79, 1.35, 7.54], [5.14, 0.98, 6.07], [4.41, 4.53, 11.67], [6.9, 0.64, 1.46], [0.75, 2.09, 10.63], [9.57, 11.61, 9.51], [8.51, 0.16, 4.76], [3.53, 2.48, 1.39], [1.89, 3.07, 5.6], [13.84, 10.71, 12.82], [11.54, 10.71, 6.33], [13.74, 14.36, 13.27], [7.3, 11.7, 3.36], [2.62, 8.73, 1.49], [5.5, 10.62, 13.03], [3.47, 12.55, 6.38], [3.94, 10.09, 9.5], [5.56, 3.29, 6.06], [11.04, 2.9, 5.43], [11.14, 5.53, 10.57], [2.19, 8.05, 3.68], [7.24, 12.89, 5.31], [14.43, 13.51, 2.03], [9.82, 6.94, 2.93], [12.94, 6.16, 5.23], [12.48, 14.4, 5.0], [5.47, 2.5, 11.17], [3.9, 0.79, 11.48], [2.21, 10.25, 13.43], [1.69, 12.35, 10.99], [5.66, 8.74, 6.04], [5.03, 8.39, 1.36], [7.72, 6.49, 11.46], [8.91, 14.76, 2.53], [11.04, 1.7, 11.75], [9.11, 1.54, 13.18], [8.61, 2.42, 9.38], [8.2, 12.92, 14.17], [12.42, 0.95, 3.12], [7.45, 3.67, 4.69], [1.19, 6.88, 13.28], [3.08, 4.56, 4.27]]}}, "density": {"method": "The volume that VASP's r²SCAN+rVV10 gave after the learned potential's quench.", "known_error": "It was about 4% under the measured density in 32 chalcogenide glasses and films.", "g_per_cm3": 4.18}, "thermal_conductivity": {"method": "Calculated by the harmonic theory of Allen and Feldman, in r²SCAN+rVV10 without spin, by our plane-wave PAW DFT code. That relaxed the cell's atoms again at its volume, to 0.003 eV/Å, and found its force constants by perturbation theory, at 300 eV and Γ. They were interpolated to 4×4×4 wavevectors, with the long-ranged forces of the Born charges. A mode's diffusivity sums its couplings to the others by the heat flux, and we gave that sum's delta function a Gaussian's standard deviation of 0.33 meV, which is four spacings of the lower half of the modes. The modes have Bose–Einstein statistics, and the structure is frozen at every temperature. Anharmonicity, the long free paths of sound waves, any electrons' heat and a film's interfaces are left out.", "known_error": "It usually reads low, and it failed its check on changes. For about 35 chalcogenide glasses and films at room temperature, it gave a median of about 0.75 of the measured value, and 0.6 to 1.15 for eight in ten. Most bulk selenides read about 0.7, as did Ge₂Sb₂Te₅, the best-measured film, while one laboratory's films and two Te-rich glasses mostly read high. It followed the changes among bulk Ge–Ga–Se glasses, but among like tellurides it did worse than assuming none. Other temperatures are unchecked, and many such glasses soften or crystallise below 600 K.", "at_300_k_w_per_m_k": 0.124, "along_x_y_and_z_at_300_k_w_per_m_k": [0.118, 0.133, 0.121], "by_temperature_w_per_m_k": {"100 K": 0.116, "150 K": 0.12, "200 K": 0.122, "250 K": 0.123, "300 K": 0.124, "400 K": 0.125, "500 K": 0.125, "600 K": 0.125}}, "dielectric_response": {"method": "Perturbation theory in r²SCAN+rVV10 by our DFT code, on one shifted k-point, with the ions' part from the harmonic modes at Γ. One soft mode can dominate that part in a cell.", "known_error": "These weren't checked against measurements, and defect levels in a quenched cell's gap can inflate them. In 99 chalcogenide cells the electronic constant was a median 6% above that of a method in VASP, and the static one 9%. In this cell, the program warned that the k-points may be too few for this response.", "electronic_dielectric_constant": 7.09, "static_dielectric_constant": 8.59, "mean_born_charges_e": {"As": 1.46, "Se": -0.12}}, "run_times": ["r²SCAN+rVV10 relaxation, perturbation theory with a field and Allen–Feldman sums in our DFT code (104 atoms): 3,028 s on 16 vCPUs (AMD EPYC)."]}